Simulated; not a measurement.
{"material": "amorphous Hf₀.₆Mg₀.₄O₁.₆ on monolayer MoTe₂", "family": "amorphous insulators on monolayer channels", "design": {"channel": "MoTe2", "host": "Hf", "guest": "Mg", "share": 0.4, "nitrogen": 0}, "what": "one periodic stack of amorphous Hf₀.₆Mg₀.₄O₁.₆ and monolayer MoTe₂, with two interfaces", "formula": "Hf34Mg23Mo12H8O95Te24", "method": "A stack is periodic, with one perfect trigonal prismatic sheet of 12 formula units between the two faces of a film of the insulator. The film was melted and quenched alone by the learned potential PET-MAD, with every mass set to 25 u, and four hydrogens on each face, which extra anions balance (two H₂O in an oxide). Restraints kept it within 21 Å, the anions apart, and each hydrogen on an anion near its face. That potential, with D3's dispersion, laid the sheet on the film and set the stack's height. Then r²SCAN+rVV10 relaxed its atoms for up to about eight steps at Γ, and r²SCAN at one other k-point lined up the sheet and the film's middle by the potentials at their atoms. The insulator's edges are medians over 6 cells of the glass alone, which PET-MAD quenched and r²SCAN relaxed. They are from PBE0 with 1/ε∞ of exact exchange, in one snapshot of PET-MAD's zero-point and 300 K vibrations. The sheet is cut from the 2H crystal, as r²SCAN+rVV10 relaxes that. Its edges are the free sheet's in HSE06, each moved as spin–orbit coupling moves r²SCAN's. The code is our DFT code, but for the crystal, the spin–orbit shifts and the glass's ε∞, which are VASP's.", "check_against_measurements": {"summary": "This method failed its check, against 20 barriers for holes by photoemission on MoS₂ and WS₂ of one or more layers. A change of insulator was 1.31 eV off (root mean square), where 0.5 was allowed and predicting no change gives 1.28. The values were 1.0 eV off, and the worst, one each of TiO₂ and ZnO, 2.5 eV. Three changes of channel on silica were 0.95 eV off, against 0.57. Six conduction edges by internal photoemission were from 0.4 eV too low to 1.4 eV too high. These figures are from before hydrogen was tethered to the anions in the melt. The channel's gap, which the barrier for electrons subtracts, is unchecked, as are the density, the permittivity and the bonds.", "properties": {}}, "caveats": ["The barriers rest on the dipoles of the film's faces, which the potential and the assumed amount of hydrogen set, and the standard errors leave that out. The potential feels no long-range field, and nothing keeps a film unpolarised. So a stack's barriers are for the film's middle, between faces whose own can differ by 2 eV. An insulator that is grown on a sheet may meet it quite differently, and its screening of the sheet's gap isn't included.", "A stack has a gap if r²SCAN gives it over 0.3 eV at its one k-point. The others are averaged in, and the mean is unsound if they are the majority.", "By our own rule, a cell is partly crystallised if its cations' strongest Bragg peak is over half a perfect crystal's. Glassy ones have 0.15 to 0.4 of it, and some lie between.", "The hybrid's gaps of these glasses can miss those of real films by about 2 eV either way. Silica's is 9.9 eV against a measured 8.9 (Afanas'ev and Stesmans, 2000).", "The quick quench leaves defects in some films, such as molecules of water, or silicon with under four anions."], "this_stack": {"electron_barrier_ev": 2.851, "hole_barrier_ev": 2.013, "r2scan_gap_at_one_k_point_ev": 1.502}, "mean_of_all_stacks": {"electron_barrier_ev": 2.439, "hole_barrier_ev": 2.426, "percent_with_a_gap": 100.0}, "partly_crystallised": false, "strongest_bragg_peak_of_the_cations": 0.278, "closest_pair_across_without_hydrogen": {"atoms": "Te–O", "angstrom": 3.04}, "hydrogens_on_no_anion": 0, "quench_ps": 14.7, "structure_from_learned_potential": {"lattice_angstrom": [[12.271, 0.0, 0.0], [-6.135, 10.627, 0.0], [0.0, 0.0, 24.281]], "sites_fractional": [["Mo", 0.1604, 0.6882, 0.0663], ["Te", 0.8269, 0.3534, 0.9915], ["Te", 0.8266, 0.3534, 0.1397], ["Mo", 0.3282, 0.0205, 0.0653], ["Te", 0.9906, 0.6834, 0.9924], ["Te", 0.9922, 0.69, 0.1382], ["Mo", 0.1622, 0.1879, 0.0641], ["Te", 0.8258, 0.854, 0.991], ["Te", 0.8269, 0.8566, 0.1369], ["Mo", 0.3266, 0.521, 0.0658], ["Te", 0.9956, 0.1901, 0.9905], ["Te", 0.9953, 0.1886, 0.1378], ["Mo", 0.4954, 0.8555, 0.0653], ["Te", 0.1606, 0.5219, 0.9921], ["Te", 0.1594, 0.5214, 0.1404], ["Mo", 0.4941, 0.3543, 0.0656], ["Te", 0.162, 0.0192, 0.9898], ["Te", 0.1605, 0.0207, 0.1384], ["Mo", 0.66, 0.6861, 0.0651], ["Te", 0.3291, 0.3562, 0.9912], ["Te", 0.327, 0.354, 0.1393], ["Mo", 0.8279, 0.0233, 0.0638], ["Te", 0.4935, 0.6869, 0.9917], ["Te", 0.4942, 0.6887, 0.1386], ["Mo", 0.6612, 0.1871, 0.0656], ["Te", 0.3277, 0.8527, 0.9919], ["Te", 0.3288, 0.8547, 0.14], ["Mo", 0.8251, 0.5188, 0.0657], ["Te", 0.4954, 0.1881, 0.9915], ["Te", 0.4946, 0.1873, 0.1397], ["Mo", 0.9939, 0.8552, 0.0639], ["Te", 0.6599, 0.5193, 0.9911], ["Te", 0.6603, 0.5201, 0.1394], ["Mo", 0.994, 0.3555, 0.0654], ["Te", 0.6603, 0.0212, 0.9906], ["Te", 0.6628, 0.0215, 0.1395], ["O", 0.3316, 0.4846, 0.5522], ["O", 0.2851, 0.6958, 0.6365], ["O", 0.9622, 0.3202, 0.771], ["Mg", 0.691, 0.1135, 0.4756], ["O", 0.4889, 0.4168, 0.728], ["O", 0.3753, 0.3767, 0.4566], ["O", 0.8875, 0.3918, 0.3528], ["O", 0.0627, 0.6683, 0.5224], ["O", 0.7129, 0.9315, 0.4703], ["Hf", 0.2262, 0.8068, 0.3244], ["Hf", 0.6911, 0.2026, 0.602], ["O", 0.2013, 0.5813, 0.7926], ["Mg", 0.2147, 0.774, 0.4787], ["O", 0.6667, 0.0626, 0.3953], ["Hf", 0.3887, 0.9087, 0.6436], ["Hf", 0.2283, 0.6827, 0.7196], ["Hf", 0.492, 0.3009, 0.4768], ["O", 0.0527, 0.9094, 0.8114], ["O", 0.5306, 0.5979, 0.6322], ["O", 0.9896, 0.048, 0.48], ["O", 0.1508, 0.7815, 0.4025], ["O", 0.9357, 0.8064, 0.4679], ["Mg", 0.3919, 0.6275, 0.6064], ["O", 0.5871, 0.0967, 0.291], ["Hf", 0.6153, 0.5988, 0.7028], ["O", 0.0889, 0.2808, 0.669], ["O", 0.9424, 0.5421, 0.2453], ["O", 0.9255, 0.8041, 0.6964], ["O", 0.7412, 0.5817, 0.7639], ["O", 0.794, 0.3619, 0.5612], ["Hf", 0.983, 0.8269, 0.3894], ["O", 0.798, 0.7347, 0.251], ["O", 0.6264, 0.0011, 0.7586], ["Mg", 0.9477, 0.7014, 0.835], ["O", 0.1274, 0.995, 0.3794], ["O", 0.9053, 0.6356, 0.3681], ["Hf", 0.1178, 0.673, 0.5996], ["O", 0.0913, 0.0439, 0.709], ["O", 0.7936, 0.701, 0.8639], ["O", 0.3871, 0.1846, 0.4048], ["Hf", 0.1061, 0.8871, 0.731], ["O", 0.9064, 0.1379, 0.3734], ["O", 0.887, 0.5091, 0.8367], ["O", 0.4195, 0.4807, 0.3493], ["O", 0.1629, 0.3098, 0.4148], ["Hf", 0.9671, 0.4254, 0.5093], ["O", 0.0709, 0.3326, 0.5113], ["O", 0.5391, 0.4202, 0.5453], ["O", 0.4143, 0.0185, 0.8563], ["Hf", 0.7951, 0.1855, 0.7461], ["O", 0.6146, 0.4454, 0.4264], ["O", 0.663, 0.2174, 0.7876], ["O", 0.6025, 0.3002, 0.6368], ["Hf", 0.2463, 0.4521, 0.4788], ["O", 0.1499, 0.4168, 0.2996], ["O", 0.1877, 0.2022, 0.3153], ["O", 0.7138, 0.5032, 0.3111], ["O", 0.6151, 0.6753, 0.4728], ["Hf", 0.8849, 0.6445, 0.2834], ["Mg", 0.2705, 0.9977, 0.411], ["Mg", 0.3495, 0.3309, 0.5695], ["Mg", 0.7008, 0.4538, 0.5887], ["Hf", 0.5469, 0.8215, 0.727], ["Hf", 0.8864, 0.6036, 0.7015], ["O", 0.2015, 0.8273, 0.6799], ["O", 0.1666, 0.1986, 0.5583], ["O", 0.3952, 0.856, 0.7398], ["Hf", 0.5133, 0.781, 0.4673], ["O", 0.442, 0.2841, 0.307], ["O", 0.7603, 0.8153, 0.5718], ["O", 0.0584, 0.9506, 0.5848], ["Mg", 0.6654, 0.909, 0.5852], ["O", 0.5621, 0.81, 0.3851], ["O", 0.3464, 0.1624, 0.5261], ["O", 0.9123, 0.0296, 0.6383], ["O", 0.4956, 0.0594, 0.594], ["O", 0.6471, 0.2628, 0.3653], ["Mg", 0.0383, 0.5808, 0.402], ["Hf", 0.8847, 0.9493, 0.7074], ["O", 0.1268, 0.61, 0.3309], ["Hf", 0.7559, 0.4468, 0.3847], ["Hf", 0.1371, 0.0418, 0.519], ["O", 0.567, 0.5944, 0.2446], ["O", 0.8903, 0.0862, 0.754], ["Mg", 0.0387, 0.2179, 0.307], ["O", 0.2788, 0.1742, 0.8583], ["O", 0.5189, 0.7492, 0.551], ["O", 0.9862, 0.0337, 0.2633], ["O", 0.4401, 0.2037, 0.7685], ["O", 0.8076, 0.2249, 0.6659], ["Mg", 0.5389, 0.4644, 0.2965], ["Hf", 0.9928, 0.2016, 0.4492], ["O", 0.5405, 0.878, 0.65], ["O", 0.3765, 0.6106, 0.4392], ["Hf", 0.3399, 0.5376, 0.7866], ["Hf", 0.4025, 0.0197, 0.5229], ["Hf", 0.7556, 0.181, 0.3324], ["Hf", 0.0034, 0.4404, 0.2879], ["Hf", 0.3143, 0.2962, 0.3693], ["Hf", 0.1068, 0.1444, 0.6353], ["O", 0.5446, 0.6667, 0.7748], ["O", 0.4278, 0.4929, 0.8455], ["O", 0.1278, 0.5335, 0.4587], ["O", 0.2803, 0.8597, 0.5742], ["Hf", 0.4755, 0.1492, 0.3305], ["Hf", 0.4781, 0.0496, 0.7717], ["Hf", 0.7281, 0.4136, 0.7987], ["O", 0.7135, 0.9686, 0.3053], ["O", 0.8639, 0.2551, 0.4666], ["O", 0.3126, 0.2329, 0.6436], ["Mg", 0.8991, 0.643, 0.4971], ["O", 0.442, 0.07, 0.6921], ["O", 0.5567, 0.1712, 0.4882], ["O", 0.8481, 0.8613, 0.3606], ["Mg", 0.0041, 0.4939, 0.7808], ["O", 0.7756, 0.62, 0.5505], ["Hf", 0.214, 0.9753, 0.8494], ["Mg", 0.2876, 0.5778, 0.3318], ["O", 0.2723, 0.9654, 0.777], ["Mg", 0.6246, 0.5969, 0.8322], ["O", 0.7059, 0.0777, 0.5569], ["O", 0.2262, 0.9479, 0.4856], ["Mg", 0.8948, 0.7799, 0.6033], ["O", 0.7284, 0.5658, 0.6568], ["O", 0.0302, 0.7009, 0.7606], ["O", 0.3783, 0.9654, 0.3626], ["O", 0.2912, 0.0083, 0.2777], ["O", 0.1249, 0.7932, 0.8769], ["Hf", 0.4071, 0.3317, 0.8069], ["O", 0.051, 0.4865, 0.5859], ["O", 0.0592, 0.5473, 0.6934], ["O", 0.9653, 0.6684, 0.6267], ["O", 0.4137, 0.8767, 0.4796], ["Mg", 0.8183, 0.8948, 0.2801], ["Hf", 0.6162, 0.6338, 0.5522], ["O", 0.5813, 0.4091, 0.8388], ["Mg", 0.5208, 0.9139, 0.331], ["O", 0.7022, 0.8086, 0.7029], ["O", 0.2527, 0.3523, 0.7748], ["Mg", 0.072, 0.2508, 0.7496], ["O", 0.8241, 0.4291, 0.7292], ["O", 0.9002, 0.251, 0.2747], ["O", 0.3715, 0.6374, 0.7153], ["Mg", 0.1349, 0.0263, 0.2985], ["Mg", 0.0055, 0.3808, 0.653], ["O", 0.88, 0.4979, 0.4535], ["Mg", 0.5087, 0.5444, 0.4212], ["Hf", 0.7441, 0.9447, 0.3857], ["O", 0.3587, 0.7627, 0.3066], ["Hf", 0.4559, 0.248, 0.6844], ["Mg", 0.8329, 0.8789, 0.4978], ["O", 0.0526, 0.811, 0.3003], ["H", 0.6995, 0.6759, 0.2464], ["H", 0.3017, 0.0175, 0.2383], ["H", 0.9994, 0.0603, 0.2254], ["H", 0.5227, 0.6387, 0.2519], ["H", 0.8076, 0.7599, 0.893], ["H", 0.4694, 0.0595, 0.8871], ["H", 0.1624, 0.7521, 0.8962], ["H", 0.2506, 0.2015, 0.8899]]}, "structure_after_r2scan": {"lattice_angstrom": [[12.271, 0.0, 0.0], [-6.135, 10.627, 0.0], [0.0, 0.0, 24.281]], "sites_fractional": [["Mo", 0.1321, 0.6868, 0.0632], ["Te", 0.7989, 0.3534, 0.9879], ["Te", 0.799, 0.3533, 0.137], ["Mo", 0.3011, 0.0216, 0.0624], ["Te", 0.964, 0.6848, 0.989], ["Te", 0.9647, 0.6896, 0.1356], ["Mo", 0.1342, 0.1878, 0.0609], ["Te", 0.7973, 0.8547, 0.9887], ["Te", 0.7989, 0.8574, 0.1346], ["Mo", 0.2981, 0.5211, 0.0625], ["Te", 0.9673, 0.1901, 0.9874], ["Te", 0.9678, 0.1888, 0.1352], ["Mo", 0.4701, 0.8556, 0.0634], ["Te", 0.1328, 0.5225, 0.988], ["Te", 0.1322, 0.5207, 0.1375], ["Mo", 0.4665, 0.3551, 0.0622], ["Te", 0.1346, 0.0193, 0.9872], ["Te", 0.1334, 0.0211, 0.1351], ["Mo", 0.6316, 0.685, 0.0627], ["Te", 0.3006, 0.3563, 0.9878], ["Te", 0.2988, 0.3538, 0.1365], ["Mo", 0.799, 0.0243, 0.0612], ["Te", 0.4664, 0.6876, 0.9887], ["Te", 0.4662, 0.6867, 0.1371], ["Mo", 0.6334, 0.1864, 0.0626], ["Te", 0.3026, 0.8535, 0.9906], ["Te", 0.301, 0.8545, 0.137], ["Mo", 0.7978, 0.5189, 0.0623], ["Te", 0.4679, 0.1888, 0.9887], ["Te", 0.4673, 0.1885, 0.1367], ["Mo", 0.9662, 0.8552, 0.0611], ["Te", 0.6325, 0.5204, 0.9876], ["Te", 0.6333, 0.5191, 0.1368], ["Mo", 0.967, 0.3561, 0.0622], ["Te", 0.632, 0.0214, 0.9874], ["Te", 0.6353, 0.0226, 0.138], ["O", 0.3399, 0.4836, 0.5519], ["O", 0.2926, 0.6956, 0.6381], ["O", 0.9673, 0.3178, 0.774], ["Mg", 0.6974, 0.1159, 0.4761], ["O", 0.493, 0.4159, 0.7299], ["O", 0.3801, 0.3756, 0.4564], ["O", 0.8943, 0.3952, 0.3535], ["O", 0.0682, 0.6695, 0.5245], ["O", 0.72, 0.9311, 0.4699], ["Hf", 0.2327, 0.809, 0.325], ["Hf", 0.6977, 0.2015, 0.6035], ["O", 0.2098, 0.5821, 0.7958], ["Mg", 0.2192, 0.7714, 0.479], ["O", 0.6747, 0.0652, 0.3956], ["Hf", 0.3954, 0.9081, 0.6452], ["Hf", 0.2357, 0.6808, 0.7213], ["Hf", 0.4972, 0.3001, 0.4773], ["O", 0.0583, 0.9081, 0.8122], ["O", 0.5346, 0.5963, 0.6331], ["O", 0.9973, 0.051, 0.4808], ["O", 0.1566, 0.7824, 0.403], ["O", 0.9435, 0.8088, 0.4684], ["Mg", 0.3968, 0.6264, 0.6059], ["O", 0.5929, 0.0984, 0.2917], ["Hf", 0.619, 0.5987, 0.7034], ["O", 0.0959, 0.2803, 0.6713], ["O", 0.9487, 0.5438, 0.2439], ["O", 0.9295, 0.8013, 0.6976], ["O", 0.7448, 0.579, 0.7654], ["O", 0.8012, 0.3604, 0.5627], ["Hf", 0.9898, 0.828, 0.3899], ["O", 0.8074, 0.7366, 0.2487], ["O", 0.6333, 0.9998, 0.7602], ["Mg", 0.955, 0.6994, 0.8366], ["O", 0.1348, 0.9959, 0.3796], ["O", 0.9112, 0.6377, 0.3682], ["Hf", 0.124, 0.6738, 0.6015], ["O", 0.0962, 0.0401, 0.7091], ["O", 0.803, 0.7038, 0.8657], ["O", 0.3928, 0.1849, 0.4052], ["Hf", 0.1105, 0.8842, 0.7318], ["O", 0.9124, 0.1398, 0.3732], ["O", 0.8919, 0.5072, 0.8385], ["O", 0.4233, 0.4823, 0.3493], ["O", 0.1685, 0.3112, 0.4146], ["Hf", 0.9743, 0.4269, 0.5102], ["O", 0.0781, 0.3344, 0.5111], ["O", 0.545, 0.4199, 0.5456], ["O", 0.4167, 0.0094, 0.8564], ["Hf", 0.8018, 0.1832, 0.7479], ["O", 0.6192, 0.4447, 0.4266], ["O", 0.6706, 0.2154, 0.7898], ["O", 0.6075, 0.2986, 0.6381], ["Hf", 0.2533, 0.452, 0.4785], ["O", 0.1558, 0.4187, 0.2965], ["O", 0.1925, 0.2031, 0.3159], ["O", 0.7205, 0.5066, 0.3109], ["O", 0.621, 0.6741, 0.4733], ["Hf", 0.8924, 0.6462, 0.2831], ["Mg", 0.2768, 0.9976, 0.4121], ["Mg", 0.3555, 0.3286, 0.5706], ["Mg", 0.7068, 0.4527, 0.5897], ["Hf", 0.5532, 0.8208, 0.7285], ["Hf", 0.8881, 0.6018, 0.7034], ["O", 0.2059, 0.824, 0.6812], ["O", 0.1717, 0.1977, 0.5598], ["O", 0.402, 0.8556, 0.741], ["Hf", 0.5203, 0.7825, 0.4676], ["O", 0.4493, 0.2871, 0.3078], ["O", 0.7662, 0.8142, 0.5725], ["O", 0.0642, 0.9484, 0.5855], ["Mg", 0.671, 0.9079, 0.5867], ["O", 0.5676, 0.8119, 0.3854], ["O", 0.3518, 0.1628, 0.5267], ["O", 0.9182, 0.0293, 0.6393], ["O", 0.5029, 0.0576, 0.5953], ["O", 0.6542, 0.2654, 0.3658], ["Mg", 0.0433, 0.5803, 0.4018], ["Hf", 0.8903, 0.9479, 0.708], ["O", 0.1323, 0.6111, 0.3308], ["Hf", 0.7619, 0.45, 0.3849], ["Hf", 0.1425, 0.0409, 0.5201], ["O", 0.5721, 0.602, 0.2451], ["O", 0.8967, 0.0838, 0.7555], ["Mg", 0.0441, 0.2196, 0.306], ["O", 0.2833, 0.1704, 0.8586], ["O", 0.5255, 0.7493, 0.5514], ["O", 0.9919, 0.0348, 0.2627], ["O", 0.4503, 0.2047, 0.7707], ["O", 0.8126, 0.2224, 0.6678], ["Mg", 0.545, 0.4688, 0.2962], ["Hf", 0.9987, 0.2031, 0.4491], ["O", 0.5476, 0.8783, 0.6517], ["O", 0.3838, 0.6119, 0.4407], ["Hf", 0.3473, 0.5371, 0.789], ["Hf", 0.4078, 0.019, 0.5244], ["Hf", 0.762, 0.1856, 0.3333], ["Hf", 0.0092, 0.4431, 0.288], ["Hf", 0.3206, 0.2971, 0.3693], ["Hf", 0.1128, 0.1442, 0.6366], ["O", 0.5527, 0.6673, 0.7766], ["O", 0.4372, 0.4937, 0.8473], ["O", 0.1351, 0.5373, 0.4595], ["O", 0.2866, 0.8602, 0.5762], ["Hf", 0.4816, 0.1509, 0.3315], ["Hf", 0.4855, 0.0487, 0.7728], ["Hf", 0.7336, 0.4106, 0.8004], ["O", 0.7177, 0.9651, 0.3048], ["O", 0.8703, 0.2574, 0.4669], ["O", 0.3181, 0.2289, 0.6456], ["Mg", 0.9059, 0.645, 0.4981], ["O", 0.4493, 0.0702, 0.6937], ["O", 0.5618, 0.171, 0.4894], ["O", 0.8567, 0.8637, 0.3602], ["Mg", 0.0108, 0.4926, 0.7823], ["O", 0.7818, 0.6191, 0.5517], ["Hf", 0.2196, 0.9728, 0.8492], ["Mg", 0.2936, 0.5782, 0.3294], ["O", 0.2779, 0.9661, 0.7767], ["Mg", 0.6341, 0.5966, 0.8329], ["O", 0.7129, 0.078, 0.5578], ["O", 0.2318, 0.9469, 0.487], ["Mg", 0.8997, 0.7772, 0.6047], ["O", 0.7318, 0.5647, 0.6579], ["O", 0.0338, 0.6983, 0.7617], ["O", 0.384, 0.9666, 0.363], ["O", 0.2974, 0.0106, 0.2779], ["O", 0.1312, 0.7895, 0.8769], ["Hf", 0.4148, 0.3316, 0.8088], ["O", 0.0587, 0.4875, 0.5872], ["O", 0.0688, 0.5425, 0.6967], ["O", 0.9693, 0.6634, 0.6292], ["O", 0.4204, 0.8776, 0.4809], ["Mg", 0.8246, 0.895, 0.2799], ["Hf", 0.6212, 0.6324, 0.5524], ["O", 0.589, 0.4091, 0.8411], ["Mg", 0.528, 0.9139, 0.3287], ["O", 0.7075, 0.8073, 0.703], ["O", 0.2586, 0.3517, 0.7778], ["Mg", 0.078, 0.2502, 0.7521], ["O", 0.8294, 0.4277, 0.7306], ["O", 0.9049, 0.2539, 0.2748], ["O", 0.3782, 0.6359, 0.7176], ["Mg", 0.141, 0.0274, 0.2988], ["Mg", 0.0125, 0.3803, 0.6542], ["O", 0.8864, 0.4998, 0.454], ["Mg", 0.5138, 0.544, 0.4216], ["Hf", 0.7505, 0.9462, 0.3854], ["O", 0.3639, 0.7642, 0.3051], ["Hf", 0.4626, 0.2476, 0.6863], ["Mg", 0.8406, 0.8814, 0.499], ["O", 0.0604, 0.812, 0.3002], ["H", 0.7094, 0.6805, 0.2451], ["H", 0.3127, 0.0189, 0.2387], ["H", 0.0053, 0.0565, 0.2242], ["H", 0.5319, 0.6495, 0.2547], ["H", 0.8223, 0.7801, 0.8848], ["H", 0.4723, 0.0396, 0.8877], ["H", 0.1735, 0.7455, 0.8888], ["H", 0.2425, 0.195, 0.886]]}, "definitions": "The barrier for holes is the channel's valence edge less the insulator's, and that for electrons is the insulator's conduction edge less the channel's. By our own rule, the glass's valence edge passes over one filled level for every 20 anions, which in oxides usually puts it 0.2 to 0.7 eV under the highest, and with nitrogen can put it further. Its conduction edge passes over up to as many empty levels that are spread over fewer than ten atoms.", "run_times": ["r²SCAN and HSE06 on the channel in our DFT code, 2 runs (3 to 12 atoms): 17 to 235 s each on 16 vCPUs (AMD EPYC, Intel Xeon).", "melt, quench and vibrations of the glass with PET-MAD, 6 runs (104 atoms): 1,534 to 2,556 s each on 4 vCPUs (AMD EPYC).", "r²SCAN relaxation of the glass in our DFT code, 6 runs (104 atoms): 89 to 651 s each on 16 vCPUs (AMD EPYC, Intel Xeon).", "levels of the glass in our DFT code, once with HSE06 and twice with dielectric-dependent PBE0, 6 runs (104 atoms): 507 to 1,567 s each on 16 vCPUs (AMD EPYC, Intel Xeon).", "melt and quench of the film with PET-MAD, 16 runs (160 atoms): 1,097 to 3,594 s each on 4 vCPUs (AMD EPYC, Intel Xeon).", "relaxation of the sheet on the film with PET-MAD and D3, 16 runs (196 atoms): 483 to 743 s each on 4 vCPUs (AMD EPYC).", "r²SCAN+rVV10 relaxation of the stack in our DFT code, 16 runs (196 atoms): 129 to 332 s each on 16 vCPUs (AMD EPYC, Intel Xeon)."]}